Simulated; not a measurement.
{"formula": "CaGaAs", "space_group": "Pnma", "property": "relaxed structure and formation energy", "method": {"name": "r²SCAN", "program": "dft", "known_error": "On compounds other than oxides and halides in our tests, it missed measured formation enthalpies by 0.06 eV per atom and volumes by 1.6% on average. Its competing phases and elements may have used any of our builds. Put on one zero, their energies agreed within 0.13 meV per atom in nine of ten, but about one magnetic run in fifty ended in another state."}, "notes": ["A learned potential took the relaxation's first steps, and DFT finished it. No distortion of lower symmetry was looked for, except any that an order of spins or orbitals brings, so the crystal may be unstable against one.", "The hull is built from a list of measured and predicted phases of these elements, in the same method. Most of those were relaxed by a learned potential and then loosely by DFT, which in a few left the potential's cell as it was.", "The states at the Fermi level are averaged over about 0.1 eV.", "The formation energy is relative to fcc Ca, α-Ga and black As (not its usual form)."], "structure": {"cell": {"a": 7.298, "b": 4.459, "c": 8.617}, "sites": [["Ca", "4c", 0.1243, 0.25, 0.1687], ["Ga", "4c", 0.4907, 0.25, 0.9308], ["As", "4c", 0.1584, 0.25, 0.8253]], "relaxed_in": "r²SCAN", "before_relaxation": {"source": "a calculated one from the Alexandria database", "space_group": "Pnma", "cell": {"a": 7.341, "b": 4.451, "c": 8.821}, "sites": [["Ca", "4c", 0.1289, 0.25, 0.1657], ["Ga", "4c", 0.49, 0.25, 0.9292], ["As", "4c", 0.1563, 0.25, 0.8256]]}}, "values": {"formation_energy_eV_per_atom": -0.934, "energy_above_hull_meV_per_atom": 22, "cohesive_energy_eV_per_atom": 3.53, "band_gap_eV": 0.0, "states_at_fermi_level_per_eV_per_atom": 0.08, "unenhanced_sommerfeld_coefficient_mJ_per_K2_per_mol_of_atoms": 0.18, "density_g_per_cm3": 4.38, "volume_Å3_per_atom": 23.37, "magnetic_order": "none", "dimensions_of_bonding": 3, "is_polar": false, "nearest_neighbours_Å": {"Ga–As": 2.52, "Ca–As": 2.97}, "neighbours": {"Ca": "5 As (1 at 2.97, 2 at 3.04 and 2 at 3.05 Å) [distorted CaAs₅ square pyramid]", "Ga": "2 As at 2.52 and 2.59 Å and 2 Ga at 2.53 Å", "As": "2 Ga at 2.52 and 2.59 Å (140° apart) and 5 Ca (1 at 2.97, 2 at 3.04 and 2 at 3.05 Å)"}, "shortest_distances_of_other_pairs_Å": {"Ca–Ga": 3.28, "Ca–Ca": 3.91}, "lowest_mixture_of_other_formulas": [{"formula": "Ca3GaAs3", "space_group": "Pnma", "share_of_atoms": 0.583, "formation_energy_eV_per_atom": -1.203, "structure_is_from": "the Materials Project"}, {"formula": "CaGa4", "space_group": "I4/mmm", "share_of_atoms": 0.208, "formation_energy_eV_per_atom": -0.422, "structure_is_from": "the Materials Project"}, {"formula": "CaGa2As2", "space_group": "R-3m", "share_of_atoms": 0.208, "formation_energy_eV_per_atom": -0.776, "structure_is_from": "the Materials Project"}], "energy_above_that_mixture_meV_per_atom": 17}, "notes_on_the_results": {"notes": ["Through its 5 As, Ca shares edges with 6 Ca, and corners with 8 Ca (Ca–As–Ca 119 to 154°). That count leaves out Ga.", "The crystal lies 22 meV per atom above another structure of this formula, one built by analogy with a form of CaGaSb, in space group Cmcm. That structure has a formation energy of −0.956 eV per atom and 23.5 Å³ per atom, and is listed with 6 atoms in its primitive cell. On its own mesh of k-points, that structure's gap is zero in r²SCAN.", "The relaxed crystal is itself among the listed phases, one from Alexandria.", "No moments survive from a start with parallel spins.", "It has no gap, as the valence and conduction bands overlap, by at least 0.22 eV."]}, "run_times": {"relaxation_and_ground_state": ["The learned potential PET-MAD, first guess at the structure, which DFT may not use (12 atoms): 12 s on 4 vCPUs (AMD EPYC).", "r²SCAN single point, 4 runs (12 atoms): from 11 s (32 k-points, spin-polarised) to 25 s (320 k-points) on 4 vCPUs, summing to 65 s.", "r²SCAN relaxation, 2 runs (12 atoms): 7 s (72 k-points, 4 steps) and 8 s (144 k-points, 6 steps) on 16 vCPUs (AMD EPYC).", "r²SCAN single point with band energies (12 atoms, 168 k-points, bands at 170 k-points): 14 s on 16 vCPUs (AMD EPYC).", "r²SCAN single point with band energies, 3 runs (12 atoms, 168 k-points): from 40 s (bands at 39 k-points) to 2.7 min (bands at 473 k-points) on 4 vCPUs (Intel Xeon), summing to 4.1 min.", "Together these used 29 vCPU-minutes."]}}